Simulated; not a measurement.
{"formula": "Mg3As2", "space_group": "Ia-3", "property": "doping limits", "method": {"name": "r²SCAN supercells of the charged native defects, at one k-point, corrected for their size, and set against HSE06's band edges", "program": "VASP 6.6.1, with our DFT code for the band edges and the permittivity, and pydefect 0.10.1 for the correction", "known_error": "Where two crystals' limits differed by 0.75 eV or more, the one with the lower value had reached the higher measured carrier density in 26 of 26 p-type pairs, mostly against three oxides, and 36 of 47 n-type ones, and in wide gaps the limits can be too hopeful by 0.7 eV or more."}, "notes": ["The limits are from vacancies of Mg and As; interstitial Mg and As; the antisites As on Mg and Mg on As. Net charges are in brackets, with any spin. With its electrons paired, each is taken at its usual charges, or, if it has none, at growing charges of both signs, up to one that is too great for it, and beyond 4 only as far as its ions' full charges lead. Unpaired electrons are tried where one of those states has a level for them. A listed state needn't be the defect's stable one anywhere in the gap, and at a high charge may include carriers that the host traps beside it. The supercell has 80 atoms, and its images lie 12.4 Å apart. There, at one mean-value k-point, away from Γ, VASP relaxed 73 defect structures with PBEsol, and then, with r²SCAN, each defect's best at each charge that it held. A relaxation stops, often at its first step in the second functional, once it is predicted to gain under 4 meV more in the first or 8 meV in the second, and that gain is counted. One that runs out of steps may have up to 50 meV left. The size correction (after Kumagai and Oba) uses a static permittivity of 11.7.", "A limit is the Fermi level at which the first of these native defects costs nothing, and says nothing of whether a dopant dissolves or is shallow.", "The remaining notes are on the crystal's structure and ground state.", "The gap in r²SCAN is typically 20 to 30% too narrow, by our tests."], "structure": {"cell": {"a": 12.362}, "sites": [["Mg", "48e", 0.105, 0.1357, 0.6295], ["As", "8a", 0, 0, 0], ["As", "24d", 0.2722, 0, 0.25]], "relaxed_in": "r²SCAN", "starting_structure": "a calculated one from the Materials Project"}, "values": {"host_band_gap_eV": 2.05, "p_type_limit_above_valence_band_eV": 0.57, "n_type_limit_below_conduction_band_eV": -0.54, "growth_for_these_limits": "the best for each doping"}, "ground_state": {"method": "r²SCAN", "program": "our DFT code", "energy_above_hull_meV_per_atom": 0, "magnetic_order": "none"}, "notes_on_the_results": {"notes": ["Aligned by the mean electrostatic potential, HSE06's valence-band top lies 0.24 eV below r²SCAN's, and its conduction-band bottom 0.03 eV below r²SCAN's, whose gap is 1.85 eV with the supercell's settings. The chemical potentials are bounded by the crystal's competing phases, calculated in our DFT code with r²SCAN at 0 K. Any lower form of its own formula is ignored.", "p-type limit: 0.57 eV, counted from the valence-band top into the gap. With the Fermi level there, interstitial Mg (2+) costs nothing. This is in the growth that favours p-type doping most, with chemical potentials, counted from the elements at 0 K, of −1.28 eV for Mg and −0.06 eV for As, in equilibrium with solid MgAs₄ from the Materials Project.", "In that growth, with the Fermi level at the valence-band top, the formation energies, in the order in which the donors would pin it, are −1.14 eV for interstitial Mg (2+), 0.28 eV for interstitial As (3+), 0.39 eV for As on Mg (3+), 0.47 eV for As on Mg (2+, spin 1/2), 0.71 eV for interstitial As (2+, spin 1/2), 1.32 eV for the As vacancy (3+), 2.24 eV for Mg on As (5+), 1.87 eV for Mg on As (4+, spin 1/2), 1.83 eV for Mg on As (3+), 0.75 eV for As on Mg (+), 1.69 eV for the As vacancy (2+, spin 1/2), 1.22 eV for interstitial As (+), 2.89 eV for Mg on As (2+, spin 1/2), 2.25 eV for the As vacancy (+) and 4.29 eV for Mg on As (+). Where a defect costs more at a greater charge, by these energies it never takes that charge with the Fermi level in the gap. Interstitial Mg (2+) has 4 As at 2.67 Å and 6 Mg at 3.10 to 3.13 Å.", "n-type limit: −0.54 eV, counted from the conduction-band bottom into the gap, and so inside the band. Only with the Fermi level there would the Mg vacancy (2−) cost nothing. This is in the growth that favours n-type doping most, with chemical potentials, counted from the elements at 0 K, of 0.00 eV for Mg and −1.98 eV for As, in equilibrium with elemental Mg.", "In that growth, with the Fermi level at the conduction-band bottom, the formation energies, in the order in which the acceptors would pin it, are 1.08 eV for the Mg vacancy (2−), 3.70 eV for the As vacancy (3−, spin 1), 3.88 eV for Mg on As (3−), 4.07 eV for interstitial As (3−), 2.92 eV for the As vacancy (2−, spin 1/2), 3.40 eV for Mg on As (2−, spin 1/2), 3.75 eV for interstitial As (2−, spin 1/2), 2.31 eV for the As vacancy (−), 2.57 eV for the Mg vacancy (−, spin 1/2), 2.81 eV for interstitial As (−) and 3.16 eV for Mg on As (−). Where a defect costs more at a greater charge, by these energies it never takes that charge with the Fermi level in the gap. Around the Mg vacancy (2−), its 4 nearest As (at first 2.61 to 2.71 Å away) move about 0.05 Å outwards.", "A hole or an electron in a wide orbital that is made of a band's own states is taken to move with that band's edge from r²SCAN to HSE06. The formation energies above include that change, which is −0.03 eV for the As vacancy (3−, spin 1) and 0.24 eV for the Mg vacancy (−, spin 1/2)."]}, "run_times": {"this_property": ["Our DFT code, r²SCAN single point (40 atoms, 3×3×3 k-mesh): 24 s on 4 vCPUs (Intel Xeon).", "Our DFT code, HSE06 single point (40 atoms, 2×2×2 k-mesh): 64 s on 32 vCPUs (Intel Xeon).", "Our DFT code, r²SCAN single point with band energies (40 atoms, 3×3×3 k-mesh, bands at 4 k-points): 10 s on 16 vCPUs (Intel Xeon).", "Our DFT code, r²SCAN DFPT Γ-point phonons, permittivity and Born charges with their ground state (40 atoms, 3×3×3 k-mesh, further k-points of its own for the field's response): 2.6 min on 16 vCPUs (AMD EPYC).", "pydefect, finite-size charge corrections, 102 runs: 2 to 3 s each on 4 vCPUs, summing to 4.0 min.", "Its runs, timed or not, include those on the perfect crystal, and any on an element, but not those behind its hull of competing phases."]}}